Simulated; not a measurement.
{"subject": "Segregation of Sb to the coincidence interface of Mo(110) with TiN(001)", "series": ["Guests at the coincidence interface of Mo(110) with TiN(001), in which the guest changes", "Sb at the interfaces of Mo (bcc), in which the other material or the faces that meet changes"], "method": "Plane-wave PAW r²SCAN, at a cutoff of 510 eV, with no spin–orbit coupling, zero-point energy or entropy. The periodic cell has 150 sites and one guest for every 0.84 nm² of the interface, 8.2 Å from its images. Its size is fixed, and its second interface, whose atoms are held, is 13.4 Å away across the Mo. The learned potential PET-MAD proposed forms at the interface from 26 starts. r²SCAN relaxed 8 of those forms, mostly the likeliest to be lowest. The perfect crystal, in a cell of 128 sites, was searched likewise. The starts had the guest both on sites and in holes, and an atom that it replaces goes to the perfect crystal. A guest beside a vacancy wasn't tried, and a large one may lie lower there. Nor was it tried on the sites of the TiN or inside that, where it may lie lower. Relaxations ran to 0.015 eV/Å, looser than the program's default, on 5 k-points with a Gaussian smearing of 0.25 eV. Each energy is a single point on 30 k-points, at a smearing of 0.15 eV, with a search for lower electronic states, extrapolated to no smearing. In those the program solves a few k-points and interpolates to the rest, which isn't its default, and the search's trials take a coarser mesh. The other cells' meshes are about as dense. The other methods are such single points on r²SCAN's lowest structures, scaled to their own volume of Mo: PBEsol (480 eV, lengths × 0.9932) and RPBE (480 eV, lengths × 1.008). Neighbours are an element's atoms up to 1.25 times as far as its nearest. A segregation energy is a form's energy less that of the guest's lowest form in the perfect crystal, so a negative one means that the interface binds it. Whether the guest would dissolve or precipitate isn't tested.", "known_errors": "In our tests on 6 cases at interfaces, twice the area moved the lowest segregation energy by 0.04 eV on average (8% of the mean size, and at most 0.11 eV), and the change in the work of separation by 0.07 eV on average (8% of the mean size, and at most 0.18 eV). Harder searches on other potentials found a form over 0.05 eV lower, in the bulk or at the interface, in none of 20 random cases, and on the faces in 4 of 20. None of those tests had a compound wire or SiO2. ", "lab_check": "Too few measurements could be compared to pass or fail our segregation energies at interfaces. Against the only one, a loosely measured enthalpy at Al's interface with Al₂O₃, r²SCAN bound the guest too weakly, by 57% of the measured size.", "clean_interface": {"method": "r²SCAN", "surface_cells_of_wire_and_partner": [12, 10], "angle_between_their_shortest_lattice_vectors_deg": 26.2, "wire_strain_percent": 0, "partner_principal_strains_percent": [-1.9, -4.1], "wire_thickness_A": 13.4, "partner_thickness_A": 8.8, "wire_atoms_in_a_full_layer": 12, "wire_atoms_added_at_the_interface": -2, "wires_outer_layers": [{"atoms": 10, "spacing_from_the_partners_first_layer_A": 2.15}], "pairs_across_the_interface": {"Mo-N": {"shortest_A": 2.19, "within_2.7_A": {"pairs_per_nm2": 11.9, "mean_A": 2.21}}, "Mo-Ti": {"shortest_A": 2.7, "within_3.77_A": {"pairs_per_nm2": 47.5, "mean_A": 2.96}}}, "parted_face": "The faces keep the interface's own arrangement or number of atoms, so they aren't both perfect.", "work_of_adhesion_against_a_perfect_face_J_m2": 2.2, "work_of_parting_one_layer_within_the_wire_J_m2": 5.0, "found_by": "learned potentials' searches over translations and the number of the wire's atoms, with the lowest forms relaxed in r²SCAN. The orientation and termination were chosen, and the interface was kept sharp."}, "in_the_perfect_crystal": [{"form": "in place of Mo", "r²SCAN": {"site_without_the_guest": {"neighbours": "14 Mo at a mean 2.91 Å", "Voronoi_volume_A3": 15.6}, "guest_to_neighbours_A": {"Mo": [2.79, 2.79, 2.79, 2.79, 2.8, 2.8, 2.8, 2.8, 3.15, 3.15, 3.15, 3.15, 3.15, 3.15]}, "guest_Voronoi_volume_A3": 16.5, "largest_move_of_the_host_A": 0.07, "guest_Bader_charge_e": -0.5}}], "at_the_interface": [{"form": "in place of Mo, 3.2 Å from the plane", "such_places_per_nm2": 2.37, "r²SCAN": {"site_without_the_guest": {"neighbours": "12 Mo at a mean 2.88 Å", "Voronoi_volume_A3": 16.6}, "guest_to_neighbours_A": {"Mo": [2.72, 2.77, 2.8, 2.81, 2.82, 2.83, 2.84, 2.86, 3.17, 3.21, 3.23, 3.28]}, "guest_Voronoi_volume_A3": 18.0, "largest_move_of_the_host_A": 0.19, "guest_Bader_charge_e": -0.44, "segregation_energy_eV": -0.8}}, {"form": "in place of Mo, 1.1 Å from the plane", "such_places_per_nm2": 2.37, "r²SCAN": {"site_without_the_guest": {"neighbours": "1 N at a mean 2.19 Å, 7 Mo at a mean 2.89 Å and 4 Ti at a mean 2.94 Å", "Voronoi_volume_A3": 16.6}, "guest_to_neighbours_A": {"N": [2.59], "Mo": [2.67, 2.77, 2.84, 2.92, 2.94, 2.98, 3.3], "Ti": [2.8, 2.95, 3.21, 3.27]}, "guest_Voronoi_volume_A3": 18.3, "largest_move_of_the_host_A": 0.23, "guest_Bader_charge_e": -0.54, "segregation_energy_eV": -0.47}}, {"form": "in place of Mo, 3.3 Å from the plane", "such_places_per_nm2": 2.37, "r²SCAN": {"site_without_the_guest": {"neighbours": "14 Mo at a mean 2.93 Å", "Voronoi_volume_A3": 16.1}, "guest_to_neighbours_A": {"Mo": [2.78, 2.8, 2.81, 2.84, 2.85, 2.85, 2.86, 2.88, 2.97, 3.07, 3.19, 3.23, 3.23, 3.3]}, "guest_Voronoi_volume_A3": 17.1, "largest_move_of_the_host_A": 0.13, "guest_Bader_charge_e": -0.51, "segregation_energy_eV": -0.31}}, {"form": "in place of Mo, 1.0 Å from the plane", "such_places_per_nm2": 2.37, "r²SCAN": {"site_without_the_guest": {"neighbours": "1 N at a mean 2.22 Å, 7 Mo at a mean 2.87 Å and 4 Ti at a mean 2.95 Å", "Voronoi_volume_A3": 16.0}, "guest_off_that_site_A": 0.31, "guest_to_neighbours_A": {"Mo": [2.58, 2.76, 2.87, 2.9, 2.92, 2.96, 3.13], "N": [2.69, 3.27], "Ti": [2.74, 2.87]}, "guest_Voronoi_volume_A3": 17.2, "largest_move_of_the_host_A": 0.25, "guest_Bader_charge_e": -0.5, "segregation_energy_eV": -0.3}}, {"form": "in place of Mo, 1.1 Å from the plane (the roomiest site)", "such_places_per_nm2": 2.37, "r²SCAN": {"site_without_the_guest": {"Voronoi_volume_A3": 17.2}, "guest_to_neighbours_A": {"N": [2.61], "Mo": [2.7, 2.78, 2.79, 2.99, 3.03, 3.03, 3.28], "Ti": [2.82, 2.93, 3.23, 3.29]}, "guest_Voronoi_volume_A3": 18.5, "largest_move_of_the_host_A": 0.25, "guest_Bader_charge_e": -0.54, "segregation_energy_eV": -0.28}}, {"form": "in place of Mo, 3.3 Å from the plane (the tightest site)", "such_places_per_nm2": 2.37, "r²SCAN": {"site_without_the_guest": {"neighbours": "12 Mo at a mean 2.86 Å", "Voronoi_volume_A3": 15.7}, "guest_to_neighbours_A": {"Mo": [2.65, 2.7, 2.76, 2.79, 2.8, 2.81, 2.84, 2.93, 3.11, 3.11, 3.12, 3.14]}, "guest_Voronoi_volume_A3": 16.7, "largest_move_of_the_host_A": 0.16, "guest_Bader_charge_e": -0.55, "segregation_energy_eV": -0.22}}], "lowest_form": {"segregation_energy_eV": {"r²SCAN": -0.8, "PBEsol": -0.84, "RPBE": -0.81}, "agreement": "The methods agree on the sign. In r²SCAN, PBEsol and RPBE the interface binds the guest. They span 0.04 eV, or 5% of the largest."}, "cohesion": {"method": "The cell is parted between its two materials by 13 Å of vacuum, with a dipole correction, and relaxed. The change in the work of separation is the guest's energy on the faces less that in its lowest form at the interface (Rice and Wang's measure), so a positive one strengthens it and a negative one embrittles it. This is ideal brittle parting, with no plasticity, and it matters only as far as the guest gathers there. r²SCAN relaxed 6 of the potential's forms on the faces. Some places that would also draw an added Mo atom out of the perfect crystal aren't counted for an added guest. The two materials stay joined at the cell's second interface.", "lab_check": "This sort missed its lab check, of the sign of a guest's effect on adhesion. With the guest in the lowest form that counted on either face, r²SCAN (in some cases r²SCAN+rVV10) had the right sign in 12 of 13 cases where it lowers a measured adhesion, and in 6 of 11 where it raises one (3 of 11 before we found values on oxides' faces unsound, and stopped counting them). With the guest kept on the wire's face those were 9 of 13 and 9 of 11. Most of the measurements are loose, and a bare face can be far more reactive than a real one.", "doubts": ["Some of these results are doubtful; see the notes after them."], "with_the_guest_on_the_face_of_the_wire": {"form": "in place of Mo, 0.2 Å beyond the outermost plane of the face of Mo", "r²SCAN": {"site_without_the_guest": {"neighbours": "5 Mo at a mean 2.64 Å"}, "guest_off_that_site_A": 0.53, "guest_to_neighbours_A": {"Mo": [2.9, 2.92, 2.92, 2.93, 3.1, 3.14, 3.21, 3.41]}, "largest_move_of_the_host_A": 0.13, "guest_Bader_charge_e": -0.54, "change_in_work_function_eV": 0.05, "segregation_energy_eV": -3.34}, "change_in_work_of_separation_eV_per_guest": {"r²SCAN": -2.54, "PBEsol": -2.4, "RPBE": -2.36}, "at_this_coverage": {"r²SCAN": {"J_m2": -0.48, "percent_of_the_clean_work": -16.3}}, "agreement": "The methods agree on the sign. In r²SCAN, PBEsol and RPBE it lowers the work of separation of the interface. They span 0.18 eV, or 7% of the largest."}, "with_the_guest_on_the_face_of_the_other_material": {"form": "added, 2.0 Å beyond the outermost plane of the face of TiN", "r²SCAN": {"guest_to_neighbours_A": {"N": [2.17]}, "largest_move_of_the_host_A": 0.11, "guest_Bader_charge_e": -0.29, "change_in_work_function_eV": 0.75, "segregation_energy_eV": -0.35}, "change_in_work_of_separation_eV_per_guest": {"r²SCAN": 0.45, "PBEsol": 0.75, "RPBE": 0.53}, "at_this_coverage": {"r²SCAN": {"J_m2": 0.09, "percent_of_the_clean_work": 2.9}}, "agreement": "The methods agree on the sign. In r²SCAN, PBEsol and RPBE it raises the work of this parting, which isn't the easiest. They span 0.30 eV, or 40% of the largest."}, "notes_on_the_results": {"doubts": ["Relaxed again without the guest, the host of the form on the Mo ends in another form, 1.51 eV below the clean parted cell in r²SCAN. The guest's energies there count from that host. If it takes that form only once the guest has gone, they're too high by as much.", "So its faces are metastable, and the value of a guest that disturbs them is unsure by up to about 1.6 eV."]}}, "structure": {"about": "The lowest form at the interface, relaxed in r²SCAN, in Å, from the guest outwards. The interface is normal to z.", "cell": [[8.186, 0.0, 0.0], [1.819, 10.29, 0.0], [0.0, 0.0, 22.202]], "atoms": "Sb 0.00 0.00 0.00; Mo -1.40 0.91 2.15; Mo 2.77 -0.07 -0.13; Mo -2.80 -0.01 -0.13; Mo 0.88 -2.67 -0.15; Mo -0.96 2.65 -0.09; Mo 0.89 1.27 -2.36; Mo 1.46 -1.29 2.07; Mo -0.96 -1.31 -2.35; Mo 1.86 2.57 -0.12; Mo 1.77 -1.31 -2.33; Mo -1.84 1.27 -2.32; Mo -1.91 -2.67 -0.07; Mo 0.72 2.86 2.18; Mo -0.63 -3.31 2.13; Mo 3.26 1.20 2.07; Mo -3.22 -1.46 2.04; Ti 1.04 0.80 4.17; Ti -0.96 -1.26 4.11; Mo 3.60 -2.58 -0.12; N -1.03 0.80 4.25; Mo 3.61 1.27 -2.36; Mo -0.04 3.85 -2.33; N 1.11 -1.26 4.22; Mo -0.04 -3.90 -2.34; Mo -3.66 -1.31 -2.35; Mo -0.04 -0.01 -4.57; Mo -2.87 3.27 2.18; Mo 2.93 -3.66 2.10; Mo 4.50 2.51 -0.11; Mo 0.88 5.09 -0.08; Mo 2.69 3.84 -2.35; Ti -3.07 0.82 4.21; N 0.98 2.84 4.34; Ti -1.06 2.88 4.30; Mo 2.69 -3.89 -2.36; Mo -2.76 3.85 -2.35; Mo 2.68 -0.01 -4.56; Mo -2.76 -3.88 -2.35; N 3.09 0.81 4.25; Mo 0.86 -2.58 -4.57; Mo -0.94 2.56 -4.57; Mo -2.75 -0.01 -4.57; N -3.01 -1.26 4.24; Ti 3.15 -1.27 4.18; Mo -1.92 5.12 -0.16; N -0.90 -3.30 4.29; Ti 1.14 -3.34 4.23; Mo 1.77 2.56 -4.57; Mo -0.80 5.04 2.17; Mo -1.85 -2.59 -4.57; Mo 2.76 4.56 2.19; Ti 3.04 2.85 4.28; N -3.10 2.88 4.35; Ti -2.96 -3.31 4.22; N 3.18 -3.33 4.28; Mo 3.63 5.14 -0.13; Mo 3.61 -2.58 -4.55; Ti -1.01 0.78 6.35; N 1.04 0.79 6.35; N -0.96 -1.26 6.31; Ti 1.09 -1.25 6.33; Ti 0.95 4.91 4.30; N -1.09 4.94 4.34; Mo 4.52 2.55 -4.55; Mo 0.87 5.13 -4.57; Mo 0.84 1.29 -6.82; Mo -0.95 -1.28 -6.86; Ti 0.99 2.84 6.42; Ti 3.09 0.79 6.36; N -1.05 2.85 6.44; Mo 1.77 -1.33 -6.76; Mo -1.85 5.14 -4.57; N -3.05 0.79 6.39; Ti -3.01 -1.27 6.34; Mo -1.86 1.31 -6.81; N 3.13 -1.26 6.36; N 2.99 4.90 4.36; Ti -0.91 -3.30 6.38; Ti -3.15 4.92 4.31; N 1.14 -3.32 6.40; N 3.04 2.85 6.43; Ti -3.09 2.86 6.44; Mo 3.60 1.26 -6.75; Mo 3.60 5.13 -4.56; N -2.96 -3.32 6.37; Mo -3.67 -1.25 -6.76; Mo -0.04 3.86 -6.83; Mo -0.04 -3.88 -6.81; Ti 3.18 -3.32 6.39; N 0.95 4.91 6.44; Ti -1.09 4.92 6.43; Mo 2.68 -3.83 -6.75; Mo 2.66 3.87 -6.77; Mo -2.74 3.85 -6.77; Mo -2.74 -3.86 -6.83; N -1.00 0.78 8.52; Ti 1.06 0.78 8.54; Ti 2.99 4.91 6.45; Ti -0.96 -1.27 8.52; N 1.09 -1.27 8.51; N -3.14 4.91 6.44; Mo -0.02 0.01 -8.94; N 1.00 2.85 8.57; N -3.00 -1.27 8.52; Ti -1.05 2.84 8.61; N 3.10 0.78 8.55; Ti -3.06 0.78 8.58; N -0.91 -3.32 8.53; Ti 3.14 -1.27 8.56; Ti 1.15 -3.31 8.59; Mo 2.63 -0.06 -8.90; Mo 1.85 2.57 -8.92; Mo -1.89 -2.56 -8.94; Mo -2.75 0.12 -9.11; Mo 0.84 -2.67 -9.11; Ti 3.05 2.83 8.59; N -3.10 2.84 8.61; Ti -2.96 -3.31 8.53; Mo -0.96 2.64 -9.22; N 3.18 -3.32 8.57; Mo 3.65 -2.49 -8.90; N -1.09 4.90 8.58; Ti 0.96 4.91 8.61; Mo 4.44 2.57 -8.85; N 3.00 4.91 8.61; Ti -3.15 4.91 8.59; Mo 1.84 -5.12 -8.85; Mo 0.87 5.10 -9.22; N -0.95 -1.28 10.53; N 1.05 0.78 10.59; Ti -1.01 0.73 10.66; Ti 1.13 -1.22 10.70; Mo -3.75 -5.12 -8.92; Ti 0.98 2.82 10.70; Ti -0.90 -3.28 10.66; N -3.02 0.73 10.75; N -1.03 2.81 10.78; Ti -3.03 -1.33 10.70; N 3.14 -1.28 10.71; Ti 3.13 0.83 10.80; N 1.12 -3.28 10.75; N -2.95 -3.33 10.59; Ti -3.05 2.87 10.76; N 3.05 2.83 10.79; Ti 3.15 -3.38 10.80; Ti -1.06 4.92 10.70; N 0.95 4.93 10.78; Ti 2.96 4.87 10.76; N -3.13 4.91 10.79"}, "run_times": ["relaxations with the learned potential PET-MAD, which propose the guest's sites, 3 runs (128 to 150 atoms): 89 to 243 s each on 16 vCPUs (AMD EPYC, Intel Xeon).", "r²SCAN relaxation, 15 runs (128 to 151 atoms): 151 to 973 s each on 8 vCPUs (AMD EPYC, Intel Xeon).", "r²SCAN single point, with a search for lower electronic states, in the DFT code, 2 runs (128 to 150 atoms): 35 to 75 s each on one H200.", "r²SCAN single point, with a search for lower electronic states, in the DFT code, 8 runs (128 to 151 atoms): 35 to 81 s each on one H100.", "PBEsol stresses of the perfect crystal, for its lattice, in the DFT code (1 atoms): 5 s on 16 vCPUs (AMD EPYC).", "PBEsol single point, with a search for lower electronic states, in the DFT code, 2 runs (128 atoms): 269 to 432 s each on 16 vCPUs (AMD EPYC).", "RPBE stresses of the perfect crystal, for its lattice, in the DFT code (1 atoms): 4 s on 16 vCPUs (AMD EPYC).", "RPBE single point, with a search for lower electronic states, in the DFT code, 2 runs (128 atoms): 164 to 274 s each on 16 vCPUs (AMD EPYC, Intel Xeon).", "r²SCAN single point, with a search for lower electronic states, in the DFT code, 7 runs (150 atoms): 787 to 1,489 s each on 16 vCPUs (AMD EPYC, AMD EPYC 9755, Intel Xeon).", "PBEsol single point, with a search for lower electronic states, in the DFT code, 6 runs (150 to 151 atoms): 35 to 43 s each on one H100.", "PBEsol single point, with a search for lower electronic states, in the DFT code, 2 runs (150 atoms): 24 to 35 s each on one H200.", "RPBE single point, with a search for lower electronic states, in the DFT code, 6 runs (150 to 151 atoms): 30 to 47 s each on one H100.", "RPBE single point, with a search for lower electronic states, in the DFT code, 2 runs (150 atoms): 24 to 41 s each on one H200.", "r²SCAN relaxation (150 atoms): 21 s on one H200.", "r²SCAN relaxation, 11 runs (150 to 151 atoms): 18 to 24 s each on one H100."]}